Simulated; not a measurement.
{"formula": "LaNi2B2", "space_group": "C2/c", "property": "plasma frequency and Fermi velocity", "method": {"name": "r²SCAN", "program": "The DFT code and BoltzTraP2 26.3.1", "known_error": "In our tests on 28 metals, its plasma frequencies missed the measured ones by 13% in the median and were mostly too high, most of all in the magnets Fe and FeSn, at 1.7 and 2.6 times the measured."}, "notes": ["BoltzTraP2 interpolated the bands from 462 irreducible k-points. The sums over the Fermi surface are at 300 K, without spin–orbit coupling. The plasma frequency is Drude's, unscreened. All electrons are taken to have one mean free path λ, which isn't calculated. Correlations that make electrons heavier are left out."], "structure": {"cell": {"a": 8.64, "b": 5.637, "c": 6.748, "beta": 127.02}, "sites": [["La", "4e", 0, 0.1261, 0.25], ["Ni", "8f", 0.1195, 0.405, 0.6968], ["B", "8f", 0.1759, 0.3258, 0.0294]], "relaxed_in": "r²SCAN", "starting_structure": "a calculated one, made by putting other elements into a structure from the Materials Project or the Crystallography Open Database and relaxing it with the learned potential PET-OMat"}, "values": {"plasma_frequency_eV": 2.96, "rms_fermi_velocity_1e5_m_per_s": 3.04, "resistivity_times_mean_free_path_1e-16_ohm_m2": 18.0, "lowest_plasma_frequency_eV": 2.79, "highest_plasma_frequency_eV": 3.2, "resistivity_times_mean_free_path_along_best_axis_1e-16_ohm_m2": 16.2, "resistivity_times_mean_free_path_along_worst_axis_1e-16_ohm_m2": 20.0}, "ground_state": {"method": "r²SCAN", "program": "dft", "energy_above_hull_meV_per_atom": 21, "magnetic_order": "none"}, "notes_on_the_results": {"notes": ["The plasma frequency is 3.20 eV at 3° from [10−1], 2.88 along b and 2.79 at 14° from [101], with a root mean square of 2.96. On their own k-mesh, these sums have 0.48 states per eV and atom at the Fermi level.", "The resistivity times λ is 16.2 × 10⁻¹⁶ Ω m² at 3° from [10−1], 18.2 along b and 20.0 at 20° from the normal to the ab plane, with a harmonic mean of 18.0."]}, "run_times": {"this_property": ["r²SCAN single point with band energies, 3 runs (10 atoms, 336 k-points): from 7 s (bands at 160 k-points) to 13 s (bands at 320 k-points) on 16 vCPUs (AMD EPYC), summing to 32 s.", "BoltzTraP2, band interpolation and Boltzmann transport, 2 runs (10 atoms, 5 bands): 4 s (160 irreducible k-points) and 4 s (462 irreducible k-points) on 4 vCPUs (AMD EPYC).", "Together these used 9.1 vCPU-minutes."]}}